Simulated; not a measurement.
{"property": "migration barrier, by several methods", "host": "ZnTe", "host_structure": "zinc-blende", "defect": "interstitial As", "charge": -1, "unpaired_electrons": 0, "definition": "The highest point of the lowest path that was found on which the guest can travel without end in at least one direction, counted from the defect's lowest form (a form is a relaxed local minimum), at a fixed charge and spin. As for diffusion in equilibrium, the path needn't pass through that form, though a guest that starts there has to get out of it first. The guest may take a host atom's site while that atom stays beside it (within 3.3 Å for the lowest form, unless the path has a lower one, and about 4.7 Å on the way, or 0.3 Å more in the larger cell). It leaves out the energy to form the defect, and any trapping at others. That path is r²SCAN's, for travel in all three dimensions. A rough first look in r²SCAN tried the charges +3, +1, 0 and −1. This one was taken as the lowest of those over part of the gap. It needn't be the stable one at a given Fermi level.", "in_every_method": "The structures are r²SCAN's, in fixed supercells on the host's r²SCAN lattice, and the other methods' values are at those. A method shares the doubts of those that it builds on. There is no zero-point, thermal or spin–orbit term, and the two functionals have no added dispersion term. The values are for supercells with no spin polarisation, and a state with opposite moments on two parts of the defect can be lower. A charged cell has a uniform background, and no correction, which would nearly cancel in a barrier.", "check_against_measurements": "Only the two functionals were set against measurements of anything like this defect. The search can miss a lower form or path, which no later method would mend, and a measured barrier can include trapping or be along a harder direction.", "methods": [{"method": "r²SCAN", "program": "dft", "how": "Plane-wave PAW DFT, on the host's r²SCAN lattice, with the supercell fixed and all atoms free. Forms were relaxed from many starts and joined by climbing-image elastic bands, in r²SCAN at 420 eV, in 64 sites with 2×2×2 k-points. The search then went on from its low forms and hops in 128 sites with one mean-value k-point. In all it took 127 relaxations and 113 bands in r²SCAN. r²SCAN's barrier is from single points on the deciding structures, at 520 eV with 2×2×2 k-points. Those runs were made earlier, and aren't among the times below.", "known_error": "It missed 10 loosely measured barriers of interstitials, most in nitrides, by 0.43 eV on average (at worst 1.15 too low).", "barrier_eV": 0.39}, {"method": "HSE06", "program": "dft", "how": "r²SCAN's value, plus the change from r²SCAN to HSE06 in self-consistent single points, in 64 sites at 520 eV with 2×2×2 k-points.", "known_error": "With its own structures it did about as well as r²SCAN on those.", "barrier_eV": 0.41}, {"method": "RPA+ on r²SCAN's orbitals", "program": "dft", "how": "r²SCAN's value, plus the change from r²SCAN to exact exchange with random-phase correlation and a local short-range correction, evaluated once on r²SCAN's orbitals. That is for the whole cell of 64 sites at 500 eV, without the cores' correlation, at the one k-point (½, ½, 0).", "known_error": "It wasn't checked on this sort of defect, and was no nearer than r²SCAN to other guests' measured barriers. Another k-point moved its change by up to 0.24 eV in a test with a small gap, and by 0.03 or less in four others.", "barrier_eV": 0.4, "each_run_with_its_scf": ["32.5 minutes on 32 vCPUs, with 30 GiB", "34.4 minutes on 32 vCPUs, with 30 GiB"]}, {"method": "RPA+ on HSE06's orbitals", "program": "dft", "how": "HSE06's value, plus the change from HSE06 to exact exchange with random-phase correlation and a local short-range correction, evaluated once on HSE06's orbitals. That is for the whole cell of 64 sites at 500 eV, without the cores' correlation, at the one k-point (½, ½, 0).", "known_error": "It wasn't checked on this sort of defect, and was no nearer than r²SCAN to other guests' measured barriers. Other k-points moved its change by up to 0.05 eV in five hops in Si and Ge.", "barrier_eV": 0.4, "each_run_with_its_scf": ["41.3 minutes on 32 vCPUs, with 39 GiB", "60.9 minutes on 32 vCPUs, with 39 GiB"]}, {"method": "CCSD(T) embedded in RPA+", "program": "dft", "how": "The value in RPA+ on HSE06's orbitals, plus the change when coupled cluster with singles, doubles and perturbative triples replaces it for a region around the defect, in the same cell and at the same k-point. It keeps about 8 to 11 virtual natural orbitals for each occupied one, with an MP2 correction for more. The rest of the crystal stays in RPA+.", "known_error": "It wasn't checked on this sort of defect, and was no nearer than r²SCAN to other guests' measured barriers. A larger region or more virtual orbitals moved it by up to 0.03 eV in five simple closed-shell hops.", "why_null": "It wasn't run, since a region of whole shells, with all the nearest neighbours of the atoms that change, would have over about 48 occupied orbitals, the limit that was set for these machines' memory.", "barrier_eV": null}], "structures": {"about": "r²SCAN's places in the smaller cell, in Å, of the atoms near the change, at the minimum and then at the saddle, where like atoms are paired by nearness. The saddle needn't lie beside the minimum, so the arrows needn't show a single hop, and an atom's periodic image may be nearer to the guest than the place that is shown.", "unit_cell_ang": [[6.114, 0.0, 0.0], [0.0, 6.114, 0.0], [0.0, 0.0, 6.114]], "supercell_ang": [[0.0, 0.0, 12.228], [12.228, 0.0, 0.0], [0.0, 12.228, 0.0]], "atoms": ["As 0.00 0.00 0.00 → -0.37 -0.36 0.14", "Zn -0.81 -3.86 -1.04 → -0.46 -3.02 -0.59", "Zn 2.07 -0.86 -1.02 → 2.63 -0.81 -1.26", "Te 1.83 1.80 0.26 → 1.68 1.23 0.10", "Zn -0.81 -0.81 2.07 → -1.04 -0.87 2.30", "Zn -0.86 2.06 -1.02 → -0.96 1.85 -0.84", "Zn 2.60 2.61 2.47 → 2.48 2.40 2.23", "Te -2.38 -2.38 0.49 → -2.69 -2.40 0.62", "Te 3.79 0.69 -2.55 → 4.01 0.82 -2.76", "Te 0.71 -2.44 -2.69 → 0.89 -2.24 -2.69", "Te 3.75 -2.27 0.50 → 3.84 -2.36 0.50", "Te -2.32 -5.40 -2.57 → -2.18 -5.24 -2.45", "Te 0.75 -5.37 0.50 → 0.70 -5.24 0.47", "Te 4.06 4.06 0.59 → 3.84 3.94 0.50"]}, "run_times": ["r²SCAN single point, in the DFT code, 2 runs (65 atoms): 48 to 49 s each on 16 vCPUs (AMD EPYC).", "HSE06 single point, in the DFT code, 2 runs (65 atoms): 239 to 254 s each on 16 vCPUs (AMD EPYC).", "RPA+ single point on r²SCAN's orbitals, in the DFT code, 2 runs (65 atoms): 1,952 to 2,061 s each on 32 vCPUs (AMD EPYC).", "RPA+ single point on HSE06's orbitals, in the DFT code, 2 runs (65 atoms): 2,479 to 3,658 s each on 32 vCPUs (AMD EPYC)."]}